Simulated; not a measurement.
{"subject": "Segregation of As as an interstitial, at charge 0, to the Σ5 (210)[001] symmetric tilt boundary of Si (diamond)", "series": ["Guests as interstitials at the Σ5 (210)[001] symmetric tilt boundary of Si (diamond), in which the guest or its charge changes", "As as an interstitial, at charge 0, at the grain boundaries of Si (diamond), in which the boundary changes"], "method": "Plane-wave PAW r²SCAN, at a cutoff of 390 eV, with no spin–orbit coupling, zero-point energy or entropy. The periodic cell has 144 sites and one guest for every 0.99 nm² of the boundary, 10.2 Å from its images. Its size is fixed, and its second boundary is 14.6 Å away. The learned potential PET-MAD proposed forms at the boundary from 80 starts. r²SCAN relaxed 9 of those forms, mostly the likeliest to be lowest, and then 9 distortions of its lowest. The perfect crystal, in a cell of 216 sites, was searched likewise. Throughout, the perfect crystal included, the guest is an added atom. It may prefer another sort of site, which isn't compared here. A guest beside a vacancy wasn't tried, and a large one may lie lower there. Relaxations ran to 0.015 eV/Å, looser than the program's default, on 5 k-points with a Gaussian smearing of 0.01 eV. Each energy is a single point, with a search for lower electronic states, extrapolated to no smearing. The other cells' meshes are about as dense. The other methods are such single points on r²SCAN's lowest structures, scaled to their own volume of Si: HSE06 (300 eV, lengths × 0.999), DD-PBE0 (300 eV, lengths × 1.0024) and PBEsol (300 eV, lengths × 0.9978). DD-PBE0 is the dielectric-dependent hybrid, with 8.5% of exact exchange, from r²SCAN's ε∞ of the crystal. The hybrids' search is the program's lighter one, without its test of stability. Levels are one-electron energies, averaged over the k-points and counted from the perfect crystal's valence edge in the same method. Up to four near the gap are listed, if they lie in it or have a fifth of their weight near the guest. Neighbours are an element's atoms up to 1.25 times as far as its nearest. A Bader charge is left out where the program warned that the basins are ill-defined. A segregation energy is a form's energy less that of the guest's lowest form in the perfect crystal, so a negative one means that the boundary binds it. Whether the guest would dissolve or precipitate isn't tested.", "known_errors": "In our tests on 11 cases in semiconductors, twice the area moved the lowest segregation energy by 0.02 eV on average (5% of the mean size, and at most 0.15 eV). Harder searches on other potentials found a form over 0.05 eV lower, in the bulk or at the boundary, in none of 20 random cases.", "lab_check": "Too few measurements could be compared to pass or fail our segregation energies in semiconductors. The mean error of r²SCAN was 0.62 eV for 3 enthalpies in polycrystalline Si (52% of their size, with all of ours too weakly bound). The median of three of our higher-energy boundaries stood for a polycrystal.", "clean_boundary": {"method": "r²SCAN", "crystal": "diamond", "sigma": 5, "disorientation_deg": 36.87, "energy_J_m2": 0.424, "excess_volume_A": 0.03, "work_of_separation_J_m2": 2.96, "roomiest_hole_radius_A": 2.53, "roomiest_hole_radius_in_the_bulk_A": 2.36, "repeat_in_coincidence_cells": 1, "found_by": "A search of 1,396 trials on interatomic potentials, ranked by the learned PET-MAD, varied the grains' slide, the boundary's number of atoms and its repeat, at the crystal's composition. r²SCAN relaxed the lowest candidates, and this is the lowest of those that ended soundly, or the simplest that ties with it."}, "gap_of_the_perfect_crystal_eV": {"r²SCAN": 0.77, "HSE06": 1.13, "DD-PBE0": 0.99, "PBEsol": 0.47}, "in_the_perfect_crystal": [{"form": "interstitial", "r²SCAN": {"nearest_site_of_the_clean_cell_A": 1.5, "guest_to_neighbours_A": {"Si": [2.27, 2.27, 2.71, 2.81, 2.82]}, "guest_Voronoi_volume_A3": 19.9, "largest_move_of_the_host_A": 0.9, "guest_Hirshfeld_moment_muB": 0.35, "cell_moment_muB": 1.0, "levels": [{"eV": 0.02, "filling": 1.0, "share_on_the_guest": 0.26, "share_within_3.2_A": 0.51}, {"eV": 0.56, "filling": 0.0, "share_on_the_guest": 0.25, "share_within_3.2_A": 0.47}]}, "HSE06": {"guest_Hirshfeld_moment_muB": 0.37, "levels": [{"eV": -0.09, "filling": 1.0, "share_on_the_guest": 0.04, "share_within_3.2_A": 0.22}, {"eV": 0.11, "filling": 1.0, "share_on_the_guest": 0.28, "share_within_3.2_A": 0.54}, {"eV": 0.93, "filling": 0.0, "share_on_the_guest": 0.25, "share_within_3.2_A": 0.47}]}, "DD-PBE0": {"guest_Hirshfeld_moment_muB": 0.33}, "PBEsol": {"guest_Hirshfeld_moment_muB": 0.28}}, {"form": "interstitial", "note": "An electron or hole lies mostly in the host's states.", "r²SCAN": {"nearest_site_of_the_clean_cell_A": 2.25, "guest_to_neighbours_A": {"Si": [2.43, 2.43, 2.44, 2.44, 2.44, 2.44]}, "guest_Voronoi_volume_A3": 16.9, "largest_move_of_the_host_A": 0.18, "guest_Bader_charge_e": -0.62, "guest_Hirshfeld_moment_muB": 0.0, "levels": [], "above_the_lowest_eV": 0.56}}], "at_the_boundary": [{"form": "interstitial, on the plane", "such_places_per_nm2": 3.02, "r²SCAN": {"nearest_site_of_the_clean_cell_A": 1.77, "guest_to_neighbours_A": {"Si": [2.28, 2.28]}, "guest_Voronoi_volume_A3": 21.8, "largest_move_of_the_host_A": 0.61, "guest_Bader_charge_e": -0.96, "guest_Hirshfeld_moment_muB": 0.39, "cell_moment_muB": 1.0, "levels": [{"eV": -0.12, "filling": 1.0, "share_on_the_guest": 0.24, "share_within_3.2_A": 0.51}, {"eV": 0.45, "filling": 0.0, "share_on_the_guest": 0.33, "share_within_3.2_A": 0.56}], "segregation_energy_eV": -1.78}, "HSE06": {"guest_Hirshfeld_moment_muB": 0.42, "levels": [{"eV": -0.31, "filling": 1.0, "share_on_the_guest": 0.05, "share_within_3.2_A": 0.2}, {"eV": -0.08, "filling": 1.0, "share_on_the_guest": 0.25, "share_within_3.2_A": 0.52}, {"eV": 0.8, "filling": 0.0, "share_on_the_guest": 0.34, "share_within_3.2_A": 0.57}]}, "DD-PBE0": {"guest_Hirshfeld_moment_muB": 0.38}, "PBEsol": {"guest_Hirshfeld_moment_muB": 0.33}}, {"form": "interstitial, 1.3 Å from the plane", "such_places_per_nm2": 6.04, "r²SCAN": {"nearest_site_of_the_clean_cell_A": 1.64, "guest_to_neighbours_A": {"Si": [2.28, 2.3, 2.78]}, "guest_Voronoi_volume_A3": 20.6, "largest_move_of_the_host_A": 0.82, "guest_Bader_charge_e": -0.97, "guest_Hirshfeld_moment_muB": 0.07, "cell_moment_muB": 0.2, "levels": [{"eV": -0.31, "filling": 1.0, "share_on_the_guest": 0.07, "share_within_3.2_A": 0.22}, {"eV": -0.3, "filling": 1.0, "share_on_the_guest": 0.07, "share_within_3.2_A": 0.23}, {"eV": 0.31, "filling": 0.6, "share_on_the_guest": 0.26, "share_within_3.2_A": 0.51}, {"eV": 0.41, "filling": 0.4, "share_on_the_guest": 0.26, "share_within_3.2_A": 0.52}], "segregation_energy_eV": -1.64}}, {"form": "interstitial, 1.6 Å from the plane", "such_places_per_nm2": 6.04, "r²SCAN": {"nearest_site_of_the_clean_cell_A": 1.3, "guest_to_neighbours_A": {"Si": [2.32, 2.33, 2.44]}, "guest_Voronoi_volume_A3": 21.5, "largest_move_of_the_host_A": 1.27, "guest_Bader_charge_e": -1.01, "guest_Hirshfeld_moment_muB": 0.02, "cell_moment_muB": 0.2, "levels": [{"eV": -0.28, "filling": 1.0, "share_on_the_guest": 0.11, "share_within_3.2_A": 0.23}, {"eV": -0.27, "filling": 1.0, "share_on_the_guest": 0.11, "share_within_3.2_A": 0.25}, {"eV": 0.37, "filling": 0.6, "share_on_the_guest": 0.07, "share_within_3.2_A": 0.39}, {"eV": 0.46, "filling": 0.4, "share_on_the_guest": 0.07, "share_within_3.2_A": 0.39}], "segregation_energy_eV": -1.54}}, {"form": "interstitial, 0.9 Å from the plane", "such_places_per_nm2": 6.04, "r²SCAN": {"nearest_site_of_the_clean_cell_A": 1.44, "guest_to_neighbours_A": {"Si": [2.33, 2.36, 2.38]}, "guest_Voronoi_volume_A3": 20.6, "largest_move_of_the_host_A": 1.18, "guest_Bader_charge_e": -1.11, "guest_Hirshfeld_moment_muB": 0.02, "cell_moment_muB": 0.2, "levels": [{"eV": -0.15, "filling": 1.0, "share_on_the_guest": 0.1, "share_within_3.2_A": 0.35}, {"eV": -0.13, "filling": 1.0, "share_on_the_guest": 0.11, "share_within_3.2_A": 0.36}, {"eV": 0.25, "filling": 0.6, "share_on_the_guest": 0.08, "share_within_3.2_A": 0.42}, {"eV": 0.33, "filling": 0.4, "share_on_the_guest": 0.07, "share_within_3.2_A": 0.42}], "segregation_energy_eV": -1.38}}, {"form": "interstitial, 0.2 Å from the plane", "such_places_per_nm2": 6.04, "r²SCAN": {"nearest_site_of_the_clean_cell_A": 1.52, "guest_to_neighbours_A": {"Si": [2.28, 2.31, 2.35]}, "guest_Voronoi_volume_A3": 20.6, "largest_move_of_the_host_A": 0.97, "guest_Bader_charge_e": -1.2, "guest_Hirshfeld_moment_muB": 0.05, "cell_moment_muB": 1.0, "levels": [{"eV": -0.27, "filling": 1.0, "share_on_the_guest": 0.1, "share_within_3.2_A": 0.31}, {"eV": -0.23, "filling": 1.0, "share_on_the_guest": 0.1, "share_within_3.2_A": 0.32}, {"eV": -0.04, "filling": 1.0, "share_on_the_guest": 0.05, "share_within_3.2_A": 0.42}, {"eV": 0.8, "filling": 0.0, "share_on_the_guest": 0.03, "share_within_3.2_A": 0.38}], "segregation_energy_eV": -1.31}}, {"form": "interstitial, 0.2 Å from the plane", "such_places_per_nm2": 3.02, "r²SCAN": {"nearest_site_of_the_clean_cell_A": 1.79, "guest_to_neighbours_A": {"Si": [2.28, 2.29]}, "guest_Voronoi_volume_A3": 19.9, "largest_move_of_the_host_A": 0.62, "guest_Bader_charge_e": -0.92, "guest_Hirshfeld_moment_muB": 0.4, "cell_moment_muB": 1.0, "levels": [{"eV": -0.23, "filling": 1.0, "share_on_the_guest": 0.13, "share_within_3.2_A": 0.41}, {"eV": -0.17, "filling": 1.0, "share_on_the_guest": 0.1, "share_within_3.2_A": 0.43}, {"eV": -0.06, "filling": 1.0, "share_on_the_guest": 0.25, "share_within_3.2_A": 0.5}, {"eV": 0.53, "filling": 0.0, "share_on_the_guest": 0.32, "share_within_3.2_A": 0.52}], "segregation_energy_eV": -1.07}}], "lowest_form": {"segregation_energy_eV": {"r²SCAN": -1.78, "HSE06": -1.78, "DD-PBE0": -1.65, "PBEsol": -1.46}, "agreement": "The methods agree on the sign. In r²SCAN, HSE06, DD-PBE0 and PBEsol the boundary binds the guest. They span 0.32 eV, or 18% of the largest."}, "structure": {"about": "The lowest form at the boundary, relaxed in r²SCAN, in Å, from the guest outwards. The boundary is normal to z.", "cell": [[8.166, 6.087, 0.0], [-8.166, 6.087, 0.0], [0.0, 0.0, 29.277]], "atoms": "As 0.00 0.00 0.00; Si -0.70 1.39 1.67; Si 0.69 1.39 -1.68; Si 1.91 -0.55 -2.09; Si -1.92 -0.55 2.08; Si 2.71 -1.50 -0.06; Si -2.72 -1.50 0.05; Si 0.91 -2.89 0.75; Si -0.92 -2.89 -0.76; Si -0.40 -2.28 2.60; Si 0.39 -2.28 -2.61; Si 1.83 3.20 -0.79; Si -1.84 3.20 0.78; Si 0.93 1.99 3.21; Si -0.95 1.99 -3.21; Si 3.63 -0.49 1.85; Si -3.64 -0.49 -1.85; Si 2.27 0.12 3.69; Si -2.28 0.12 -3.69; Si -0.01 4.52 0.00; Si 0.94 -1.69 4.40; Si -0.95 -1.69 -4.40; Si 3.61 3.17 0.77; Si -3.62 3.17 -0.78; Si 3.29 0.11 -3.82; Si -3.30 0.11 3.81; Si 2.31 3.81 2.61; Si -2.32 3.81 -2.62; Si 4.95 1.29 1.10; Si -4.97 1.29 -1.11; Si 1.80 -4.15 -2.97; Si -1.81 -4.15 2.96; Si -0.45 2.58 4.99; Si 0.44 2.58 -5.00; Si 4.54 1.94 -2.98; Si -4.55 1.94 2.97; Si -1.82 0.74 5.54; Si 1.81 0.74 -5.55; Si 5.01 -2.24 2.59; Si -5.02 -2.24 -2.60; Si 5.93 1.29 -1.12; Si -5.94 1.28 1.11; Si -0.45 -1.07 6.18; Si 0.44 -1.07 -6.19; Si 2.30 -3.55 4.86; Si -2.31 -3.55 -4.86; Si -1.79 4.41 4.39; Si 1.78 4.41 -4.40; Si 4.56 -1.72 -4.46; Si -4.57 -1.72 4.46; Si 3.65 0.74 5.51; Si -3.66 0.74 -5.51; Si 3.13 -3.55 -4.86; Si -3.14 -3.56 4.85; Si 7.21 -0.52 -1.87; Si -7.22 -0.52 1.87; Si -1.79 -2.94 6.69; Si 1.78 -2.94 -6.70; Si 0.90 3.16 6.80; Si -0.91 3.16 -6.81; Si 0.92 -5.35 5.49; Si -0.93 -5.35 -5.50; Si 2.30 1.35 7.35; Si -2.31 1.35 -7.35; Si 5.00 -1.07 6.19; Si -5.01 -1.07 -6.19; Si 0.93 -0.46 7.99; Si -0.95 -0.46 -7.99; Si -3.15 1.35 7.37; Si 3.14 1.35 -7.38; Si 3.65 -2.94 6.69; Si -3.67 -2.94 -6.70; Si 7.71 0.13 3.66; Si -7.72 0.13 -3.66; Si 5.93 -1.08 -6.23; Si -5.94 -1.09 6.23; Si -0.42 -4.74 7.34; Si 0.41 -4.74 -7.34; Si 2.28 -2.32 8.50; Si -2.29 -2.32 -8.51; Si -4.52 -0.46 8.00; Si 4.51 -0.46 -8.01; Si -3.17 -2.33 8.50; Si 3.15 -2.32 -8.51; Si -0.47 3.77 8.58; Si 0.45 3.77 -8.59; Si -1.81 1.95 9.21; Si 1.80 1.95 -9.22; Si -0.41 0.15 9.82; Si 0.40 0.15 -9.83; Si 3.65 1.95 9.18; Si -3.66 1.95 -9.19; Si 0.93 -4.14 9.18; Si -0.94 -4.14 -9.18; Si 6.38 -0.45 7.99; Si -6.39 -0.45 -8.00; Si -1.76 -1.71 10.28; Si 1.75 -1.71 -10.28; Si 5.03 0.16 9.82; Si -5.04 0.16 -9.83; Si 3.68 -1.71 10.28; Si -3.69 -1.71 -10.29; Si 0.96 4.39 10.32; Si -0.97 4.39 -10.32; Si 5.85 0.16 -9.84; Si -5.86 0.16 9.83; Si 2.27 2.56 11.01; Si -2.29 2.56 -11.01; Si -0.45 -3.53 11.00; Si 0.43 -3.53 -11.01; Si -3.18 2.56 11.02; Si 0.92 0.75 11.70; Si 3.17 2.56 -11.03; Si -0.94 0.75 -11.70; Si 2.33 -1.12 12.06; Si -2.34 -1.12 -12.07; Si -3.12 -1.12 12.06; Si 3.11 -1.12 -12.07; Si -4.52 0.75 11.70; Si 4.51 0.75 -11.71; Si -0.40 4.98 12.08; Si 0.39 4.98 -12.09; Si 0.96 -2.88 12.78; Si -0.97 -2.88 -12.78; Si -1.77 3.21 12.79; Si 1.75 3.21 -12.80; Si 6.37 0.76 11.70; Si -6.38 0.76 -11.70; Si -0.49 1.40 13.53; Si 0.48 1.40 -13.54; Si 3.68 3.21 12.78; Si -3.69 3.21 -12.78; Si -1.82 -0.48 13.88; Si 1.81 -0.48 -13.88; Si 3.63 -0.48 13.88; Si -3.64 -0.48 -13.88; Si 4.96 1.41 13.53; Si -4.97 1.41 -13.54; Si -0.01 -1.86 14.64; Si -5.93 1.41 13.54; Si 5.92 1.41 -13.54; Si -7.26 -0.47 13.88; Si 7.25 -0.47 -13.89; Si -5.45 -1.85 14.63; Si 5.44 -1.85 -14.64"}, "run_times": ["relaxations with the learned potential PET-MAD, which propose the guest's sites, 2 runs (144 to 216 atoms): 266 to 467 s each on 16 vCPUs (AMD EPYC).", "r²SCAN relaxation, 45 runs (144 to 216 atoms): 60 to 2,558 s each on 8 vCPUs (AMD EPYC).", "r²SCAN relaxation, in which at least one calculation stopped for want of memory, 8 runs: 162 to 256 s each on 8 vCPUs (AMD EPYC).", "r²SCAN relaxation, 3 runs (217 atoms): 354 to 2,026 s each on 16 vCPUs (AMD EPYC).", "r²SCAN relaxation, 4 runs (217 atoms): 38 to 52 s each on one H200.", "r²SCAN relaxation (217 atoms): 37 s on one H100.", "r²SCAN single point, with a search for lower electronic states, in the DFT code, 2 runs (216 to 217 atoms): 13 to 24 s each on one H200.", "r²SCAN single point, with a search for lower electronic states, in the DFT code (217 atoms): 24 s on one H100.", "r²SCAN band edges of the perfect crystal (2 atoms): 3 s on 16 vCPUs (AMD EPYC).", "HSE06 stresses of the perfect crystal, for its lattice, in the DFT code (2 atoms): 7 s on 16 vCPUs (AMD EPYC).", "HSE06 single point, with a search for lower electronic states, in the DFT code, 3 runs (144 to 217 atoms): 18 to 30 s each on one H200.", "HSE06 single point, with a search for lower electronic states, in the DFT code (216 atoms): 27 s on one H100.", "HSE06 band edges of the perfect crystal (2 atoms): 5 s on 16 vCPUs (AMD EPYC).", "r²SCAN electronic permittivity of the perfect crystal (2 atoms): 3 s on 16 vCPUs (AMD EPYC).", "DD-PBE0 stresses of the perfect crystal, for its lattice, in the DFT code (2 atoms): 12 s on 16 vCPUs (AMD EPYC).", "DD-PBE0 single point, with a search for lower electronic states, in the DFT code, 3 runs (144 to 217 atoms): 16 to 27 s each on one H200.", "DD-PBE0 single point, with a search for lower electronic states, in the DFT code (216 atoms): 33 s on one H100.", "DD-PBE0 band edges of the perfect crystal (2 atoms): 5 s on 16 vCPUs (AMD EPYC).", "PBEsol stresses of the perfect crystal, for its lattice, in the DFT code (2 atoms): 3 s on 16 vCPUs (AMD EPYC).", "PBEsol single point, with a search for lower electronic states, in the DFT code, 4 runs (144 to 217 atoms): 110 to 418 s each on 8 vCPUs (AMD EPYC).", "PBEsol band edges of the perfect crystal (2 atoms): 3 s on 16 vCPUs (AMD EPYC).", "r²SCAN single point, with a search for lower electronic states, in the DFT code, 8 runs (144 to 145 atoms): 184 to 774 s each on 8 vCPUs (AMD EPYC)."]}